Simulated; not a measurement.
{"formula": "Ag2GeTeS2", "space_group": "Imm2", "property": "Seebeck coefficient against doping and temperature", "of": {"carriers": "electrons"}, "method": {"name": "Boltzmann equation at a constant relaxation time, on HSE06's bands with spin–orbit coupling, as our own script fitted them to its levels and r²SCAN's", "program": "The DFT code and BoltzTraP2 26.3.1", "known_error": "In our tests on 16 doped crystals with gaps under 1 eV in r²SCAN, it missed 66 measured coefficients by 20 μV/K in the median, and nine in ten by under 70."}, "notes": ["BoltzTraP2 interpolated the bands from 300 k-points that symmetry leaves distinct, and misses further points near the edges by about 2 meV.", "Each mass is that of one parabolic band with as many electrons and the same conductivity or Seebeck coefficient. Those are of the electrons alone, and count the undoped crystal's own among them.", "While one sign of carrier conducts, the coefficient depends on how the relaxation time changes with energy, and not on its length. The second set of values has scattering in proportion to the density of states, which in doped crystals missed measurements by more, nearly always falling short, and sometimes had the wrong sign.", "Doping only moves the Fermi level in the static crystal's bands, which is crude at 10²¹ per cm³. Phonon drag and polarons are left out, and whether the crystal can be so doped or so heated isn't calculated.", "The remaining notes are on the crystal's structure and ground state.", "r²SCAN+rVV10 puts Cu's and Ag's filled d levels too high, so such a compound's gap is typically 0.6 to 1.1 eV too narrow, and can close."], "caution": "Some of these results are doubtful; see the notes after them.", "structure": {"cell": {"a": 4.113, "b": 11.938, "c": 6.065}, "sites": [["Ag", "4d", 0, 0.3204, 0], ["Ge", "2a", 0, 0, 0.0779], ["Te", "2b", 0, 0.5, 0.3006], ["S", "4d", 0, 0.1577, 0.2643]], "relaxed_in": "r²SCAN+rVV10", "starting_structure": "a calculated one, made by putting other elements into a structure from the Materials Project or the Crystallography Open Database and relaxing it with the learned potential PET-OMat"}, "values": {"net_doping_per_cm3": [1e+18, 1e+19, 1e+20, 1e+21], "seebeck_coefficient_microvolt_per_K": {"300 K": [-283, -132, -98, -25], "600 K": [-460, -285, -170, -49], "900 K": [-566, -383, -219, -70]}, "seebeck_coefficient_with_scattering_by_density_of_states_microvolt_per_K": {"300 K": [-222, -52, 7, -18], "600 K": [-322, -136, -18, -40], "900 K": [-406, -216, -69, -52]}, "seebeck_coefficient_by_axis_microvolt_per_K": {"a": {"300 K": [-293, -144, -111, -28], "600 K": [-488, -312, -187, -55], "900 K": [-592, -408, -236, -76]}, "b": {"300 K": [-270, -113, -69, 0], "600 K": [-412, -234, -118, -4], "900 K": [-505, -317, -158, -18]}, "c": {"300 K": [-272, -116, -66, -1], "600 K": [-413, -235, -117, -4], "900 K": [-496, -317, -157, -16]}}, "conductivity_over_relaxation_time_1e18_per_ohm_m_s": {"300 K": [0.16, 1.4, 9.9, 68], "600 K": [0.12, 1.1, 9.2, 66], "900 K": [0.098, 0.94, 8.4, 63]}, "conductivity_over_relaxation_time_by_axis_1e18_per_ohm_m_s": {"a": {"300 K": [0.26, 2.5, 21, 180], "600 K": [0.23, 2.3, 21, 180], "900 K": [0.21, 2.1, 20, 170]}, "b": {"300 K": [0.075, 0.63, 3.0, 7.9], "600 K": [0.047, 0.41, 2.5, 7.4], "900 K": [0.029, 0.27, 1.9, 6.8]}, "c": {"300 K": [0.14, 1.2, 5.6, 15], "600 K": [0.086, 0.77, 4.5, 14], "900 K": [0.053, 0.5, 3.6, 13]}}, "undoped_seebeck_coefficient_microvolt_per_K": {"600 K": -345, "900 K": -287}, "undoped_seebeck_coefficient_with_scattering_by_density_of_states_microvolt_per_K": {"600 K": -713, "900 K": -459}, "undoped_seebeck_coefficient_by_axis_microvolt_per_K": {"a": {"600 K": -308, "900 K": -328}, "b": {"600 K": -736, "900 K": -487}, "c": {"600 K": -285, "900 K": -78}}, "undoped_conductivity_over_relaxation_time_1e18_per_ohm_m_s": {"600 K": 0.00031, "900 K": 0.015}, "undoped_conductivity_over_relaxation_time_by_axis_1e18_per_ohm_m_s": {"a": {"600 K": 0.00061, "900 K": 0.032}, "b": {"600 K": 9.3e-05, "900 K": 0.0035}, "c": {"600 K": 0.00023, "900 K": 0.0095}}, "undoped_carriers_of_each_sign_per_cm3": {"600 K": 1800000000000000.0, "900 K": 1.1e+17}, "fermi_level_above_the_conduction_band_bottom_eV": {"300 K": [-0.02, 0.08, 0.21, 0.46], "600 K": [-0.11, 0.01, 0.17, 0.45], "900 K": [-0.26, -0.08, 0.12, 0.45]}, "conductivity_mass_in_electron_masses": {"300 K": [0.18, 0.2, 0.28, 0.42], "600 K": [0.23, 0.25, 0.31, 0.43], "900 K": [0.29, 0.3, 0.33, 0.45]}, "seebeck_mass_in_electron_masses": {"300 K": [0.19, 0.24, 0.76, 0.83], "600 K": [0.39, 0.45, 0.79, 0.83], "900 K": [0.63, 0.66, 0.81, 0.8]}, "highest_power_factor_over_relaxation_time_1e10_W_per_m_K2_s": {"300 K": 12, "600 K": 32, "900 K": 50}, "doping_at_that_power_factor_per_cm3": {"300 K": 3e+20, "600 K": 3e+20, "900 K": 3e+20}, "seebeck_coefficient_at_that_power_factor_microvolt_per_K": {"300 K": -70, "600 K": -120, "900 K": -148}, "with_a_coefficient_of_at_least_100_microvolt_per_K": {"highest_power_factor_over_relaxation_time_1e10_W_per_m_K2_s": {"300 K": 9.1}, "doping_at_that_power_factor_per_cm3": {"300 K": 9e+19}, "seebeck_coefficient_at_that_power_factor_microvolt_per_K": {"300 K": -101}}, "gap_of_these_bands_eV": 0.97}, "ground_state": {"method": "r²SCAN+rVV10", "program": "dft", "energy_above_hull_meV_per_atom": 37, "magnetic_order": "none"}, "notes_on_the_results": {"notes": ["The bands are r²SCAN's, corrected by a fit to HSE06's own levels at 50 k-points. Near the edges the fit misses a point that is left out of it by about 4 meV, on average.", "The bands have a gap of 0.97 eV, against a gap of 0.42 eV in r²SCAN with spin–orbit coupling. HSE06 was made self-consistent on a thin k-mesh, which can widen a narrow gap by about 0.05 eV.", "Within 0.3 eV of their bottom, the conduction bands have minima at Γ (one valley) and at a point near k = (0.01, 0.99, 0.27) (2 valleys, 0.16 eV higher). Here k is in the reciprocal axes of the conventional cell. Valleys with a barrier of under 15 meV between them count as one.", "The undoped values hang on the gap, and the coefficient above all on the assumption that electrons and holes have the same relaxation time. At 600 K they hold only for a perfect crystal, since a real one's defects can outnumber so few carriers. At 300 K the gap is too wide for the sums to give them.", "The values without an axis are for grains of all orientations side by side. It can conduct under 5% as well along b as it does at best, so the coefficient there is of little use, and a few carriers of the other sign can set it.", "The highest power factor is sought among the dopings of 10¹⁷ to 10²¹ per cm³ that give the coefficient the carriers' own sign, and leave the Fermi level within 0.5 eV of the gap. At 300 K its coefficient is under 100 μV/K in size, so the carriers' own conduction of heat would leave a poor thermoelectric."]}, "run_times": {"this_property": ["r²SCAN single point, 2 runs (6 atoms): 9 s (64 k-points) and 15 s (240 k-points) on 4 vCPUs (AMD EPYC).", "r²SCAN single point with band energies, 2 runs (6 atoms, 144 k-points): 9 s (bands at 4 k-points) and 29 s (bands at 162 k-points) on 4 vCPUs (AMD EPYC).", "r²SCAN+SOC single point with band energies, 4 runs (6 atoms, 128 k-points): from 18 s (bands at 51 k-points) to 31 s (bands at 89 k-points) on 16 vCPUs (AMD EPYC), summing to 95 s.", "r²SCAN+SOC single point with band energies, 2 runs (6 atoms, 128 k-points): 30 s (bands at 5 k-points) and 31 s (bands at 12 k-points) on 4 vCPUs (AMD EPYC).", "Gaussian-process model of a hybrid's correction to the bands, 3 runs: 3 s each on 4 vCPUs (AMD EPYC), summing to 9 s.", "HSE06+SOC single point with band energies, 2 runs (6 atoms, 36 k-points, light settings): 2.1 min (bands at 21 k-points) and 2.1 min (bands at 17 k-points) on 16 vCPUs (AMD EPYC).", "BoltzTraP2, band interpolation and Boltzmann transport (6 atoms, 8 bands, 300 irreducible k-points): 22 s on 4 vCPUs (AMD EPYC).", "BoltzTraP2, band interpolation and search for valleys (6 atoms, 8 bands, 300 irreducible k-points): 19 s on 4 vCPUs (AMD EPYC).", "Together these used 1.7 vCPU-hours."]}}